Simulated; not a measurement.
{"formula": "Ag2PdSnF8", "space_group": "P-1", "property": "electronic permittivity and Born charges", "method": {"name": "HSE06 perturbation theory, with the ions held, on the structure from r²SCAN", "program": "dft", "known_error": "In our tests of HSE06 on 19 crystals without moments, the electronic permittivity was typically 2% from the measured one, and at worst 35% too low."}, "notes": ["The indices and the reflectance, at normal incidence, hold well below the gap and above the vibrations, and the polarisability is by Clausius and Mossotti's relation. A single permittivity is a mean over directions, and the single index and the reflectance follow from the mean electronic permittivity. The principal indices are listed lowest first, and the birefringence is their spread.", "Tensors have x along a and y in the plane of a and b, and a Born tensor is that of the atom at its site's listed position, with a row for each direction of the field. An element's sites are numbered in the structure's order.", "The structure's stability wasn't tested in HSE06.", "The values leave out spin–orbit coupling.", "The remaining notes are on the crystal's structure and ground state.", "r²SCAN puts Cu's and Ag's filled d levels too high, so such a compound's gap is typically 1 to 2 eV too narrow, and can close."], "caution": "Some of these results are doubtful; see the notes after them.", "structure": {"cell": {"a": 4.857, "b": 5.251, "c": 7.202, "alpha": 84.71, "beta": 87.82, "gamma": 85.19}, "sites": [["Ag", "2i", 0.4342, 0.5109, 0.7518], ["Pd", "1a", 0, 0, 0], ["Sn", "1b", 0, 0, 0.5], ["F", "2i", 0.1357, 0.1256, 0.7376], ["F", "2i", 0.1197, 0.2972, 0.3445], ["F", "2i", 0.3076, 0.7352, 1.0121], ["F", "2i", 0.3519, 0.7965, 0.461]], "relaxed_in": "r²SCAN", "starting_structure": "a calculated one from the Alexandria database"}, "values": {"electronic_permittivity": 2.58, "refractive_index": 1.61, "principal_refractive_indices": [1.519, 1.599, 1.696], "birefringence": 0.177, "reflectance_below_the_gap": 0.054, "electronic_polarisability_Å3_per_formula_unit": 15.0, "electronic_permittivity_tensor": [[2.57, -0.28, -0.02], [-0.28, 2.62, -0.05], [-0.02, -0.05, 2.55]], "born_charges_e": [{"site": "Ag", "mean": 1.38, "tensor": [[1.32, -0.14, -0.02], [-0.06, 1.41, 0.03], [-0.01, 0.01, 1.41]]}, {"site": "Pd", "mean": 1.93, "tensor": [[1.93, -1.06, -0.36], [-1.17, 1.91, -0.24], [-0.4, -0.37, 1.97]]}, {"site": "Sn", "mean": 3.91, "tensor": [[3.67, -0.15, 0.09], [-0.34, 3.75, -0.02], [0.34, 0.18, 4.3]]}, {"site": "F1", "mean": -1.09, "tensor": [[-0.7, -0.25, 0.02], [-0.2, -0.76, -0.07], [-0.03, -0.1, -1.81]]}, {"site": "F2", "mean": -1.05, "tensor": [[-1.07, -0.2, 0.09], [-0.17, -1.09, 0.23], [0.08, 0.22, -0.98]]}, {"site": "F3", "mean": -1.1, "tensor": [[-1.2, 0.8, 0.01], [0.81, -1.33, -0.08], [-0.09, -0.01, -0.77]]}, {"site": "F4", "mean": -1.06, "tensor": [[-1.14, 0.39, 0.02], [0.37, -1.06, 0.03], [0.08, -0.03, -0.99]]}]}, "ground_state": {"method": "r²SCAN", "program": "dft", "energy_above_hull_meV_per_atom": 48, "magnetic_order": "none"}, "notes_on_the_results": {"notes": ["Where the gap without exact exchange is narrow or closed, as it is here, HSE06's electronic permittivity can be far off."]}, "run_times": {"this_property": ["HSE06 single point (12 atoms, 48 k-points): 55 s on 16 vCPUs (Intel Xeon).", "HSE06 DFPT permittivity and Born charges with their ground state (12 atoms, 48 k-points, further k-points of its own for the field's response): 2.1 min on 16 vCPUs (AMD EPYC).", "Together these used 48 vCPU-minutes."]}}